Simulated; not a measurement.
{"formula": "ScCo6Al5", "space_group": "Cmmm", "property": "orbital make-up of the electronic states", "method": {"name": "r²SCAN, with Löwdin's projections of the states", "program": "our DFT code", "known_error": "In our tests on 61 crystals, our DFT code and VASP agreed within 0.05 eV on a centre and 1 point on a share nine times in ten, but another choice of orbitals often changes a share by 10 to 60% of itself, and typically moves a centre by 0.1 eV, or by 0.3 for an early metal's d and 0.7 for a metal's p."}, "notes": ["Our DFT code projects the states on free atoms' orbitals, made orthogonal by Löwdin's method, and our own script averages over energy, so counts and shares are approximate.", "A shell's centre is the mean energy of the middle 80% of its filled states, over all its element's atoms, and its marks are the means around their 10% and 90% points. Its count includes its share of the bonds, so a formally empty shell has one too.", "Energies are from the Fermi level, and states are counted down to −12 eV, or −17 for Sc 3d and Al 3p. A shell may have gaps between its marks, so its centre is a mean and needn't be a level. Weight in a distant band can pull a mark far out, and the centre too.", "Densities of states are of both spins, and are converged to about 5%, except beside narrow peaks and in dips. Those at the Fermi level are averaged over about 0.1 eV, so beside a steep edge they take in its tail.", "The rest of the states lies in shells that aren't named, such as most elements' outer s, or in no orbital, as between the atoms. Most metals' empty p shells aren't projected on, so their neighbours' counts and shares take in part of that weight.", "The d shell of Sc is wide enough to take in part of the neighbours' states, so its weight in the filled states and at the Fermi level can be too high.", "The remaining notes are on the crystal's structure and ground state.", "r²SCAN puts the magnetic metals Cr, Fe and Co too low in energy beside many of their compounds, so one that has been made can seem unstable, most of all where that element is among its competing phases.", "r²SCAN can give a metal moments that are too large, or that the real one lacks, and can choose the wrong order."], "caution": "The crystal's structure or ground state is in some doubt; see the notes after the results.", "values": {"filled_shells": {"Sc 3d": {"electrons_per_atom": 2.1, "centre_eV": -2.61, "lower_mark_eV": -5.4, "upper_mark_eV": -1.0}, "Co 3d": {"electrons_per_atom": 8.0, "centre_eV": -1.97, "lower_mark_eV": -3.7, "upper_mark_eV": -1.0}, "Al 3p": {"electrons_per_atom": 2.4, "centre_eV": -4.06, "lower_mark_eV": -7.8, "upper_mark_eV": -1.4}}, "states_at_the_fermi_level_per_eV_per_atom": 0.2, "mean_states_per_eV_per_atom_in_ranges_from_the_fermi_level": {"−1.5 to 0 eV": 1.07, "−0.3 to 0 eV": 0.19, "0 to 0.3 eV": 0.25, "0 to 1.5 eV": 0.48}, "shares_at_the_fermi_level_percent": {"Co 3d": 63, "Al 3p": 19, "Sc 3d": 6, "the rest": 12}, "states_at_the_fermi_level_per_eV_per_atom_of_its_element": {"Sc 3d": 0.14, "Co 3d": 0.25, "Al 3p": 0.087}}, "structure": {"cell": {"a": 4.091, "b": 12.275, "c": 5.733}, "sites": [["Sc", "2a", 0, 0, 0], ["Co", "4l", 0, 0.5, 0.2609], ["Co", "8n", 0, 0.1702, 0.2572], ["Al", "2d", 0, 0, 0.5], ["Al", "4i", 0, 0.3314, 0], ["Al", "4j", 0, 0.3347, 0.5]], "relaxed_in": "r²SCAN", "starting_structure": "a calculated one from the Alexandria database"}, "ground_state": {"method": "r²SCAN", "program": "our DFT code", "energy_above_hull_meV_per_atom": 21, "magnetic_order": "antiferromagnetic"}, "notes_on_the_results": {"notes": ["Within 1.5 eV of the Fermi level the density of states, per eV and atom and averaged over about 0.1 eV, is highest (2.33) at the lower end of that range. Within 1.5 eV of the Fermi level it is lowest (0.18) at −0.10 eV.", "The remaining notes are on the crystal's structure and ground state.", "In its magnetic order, a distortion strains the crystal by up to 1.4%, which is averaged out in the structure that is given."]}, "run_times": {"this_property": ["Our DFT code, r²SCAN single point with density of states (24 atoms, 6×6×6 k-mesh, 1,100-point k-mesh for the density of states, spin-polarised): 2.7 min on 16 vCPUs (AMD EPYC)."]}}